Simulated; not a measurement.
{"formula": "CsTlMgBr4", "space_group": "P2_1/m", "property": "Bader charges", "method": {"name": "r²SCAN+rVV10, with Bader's analysis of the density", "program": "our DFT code", "known_error": "In our tests on over 100 crystals, our DFT code's and VASP's mean charges of an element differed by 0.01 e in the median, and by about 0.3 e at most, in perchlorates, where our DFT code's match a calculation with all the electrons."}, "notes": ["A Bader charge is not an oxidation state: in a salt it's usually smaller, and in an alloy it also counts how the atoms share the space.", "Our own script averages the atoms' charges, and gives any maximum of the density on a bond between two like atoms of a non-metal or metalloid to those atoms.", "The values leave out spin–orbit coupling.", "The remaining notes are on the crystal's structure and ground state.", "Without spin–orbit coupling, the gap in r²SCAN+rVV10 of a halide of Tl or Pb is typically about 10% too narrow.", "With spin–orbit coupling a gap in r²SCAN+rVV10 is usually too narrow, so it needn't be nearer the real one than the gap without."], "caution": "The crystal's structure or ground state is in some doubt; see the notes after the results.", "structure": {"cell": {"a": 6.758, "b": 7.545, "c": 10.448, "beta": 112.83}, "sites": [["Cs", "2e", 0.1706, 0.25, 0.4089], ["Tl", "2e", 0.319, 0.25, 0.9771], ["Mg", "2e", 0.6826, 0.25, 0.7917], ["Br", "2e", 0.9065, 0.25, 0.6544], ["Br", "2e", 0.8852, 0.25, 0.0476], ["Br", "4f", 0.5539, 0.0132, 0.2671]], "relaxed_in": "r²SCAN+rVV10", "starting_structure": "a calculated one from the Alexandria database"}, "values": {"mean_charges_e": {"Cs": 0.86, "Tl": 0.7, "Mg": 1.68, "Br": -0.81}, "mean_basin_volumes_Å3": {"Cs": 39.8, "Tl": 32.0, "Mg": 6.2, "Br": 41.9}}, "ground_state": {"method": "r²SCAN+rVV10", "program": "our DFT code", "energy_above_hull_meV_per_atom": 49, "magnetic_order": "none"}, "notes_on_the_results": {"notes": ["The remaining notes are on the crystal's structure and ground state.", "The crystal's relaxation moved far from the starting structure."]}, "run_times": {"this_property": ["Our DFT code, r²SCAN+rVV10 single point with Bader charges (14 atoms, 80 k-points): 14 s on 16 vCPUs (Intel Xeon)."]}}